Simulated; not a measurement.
{"molecule": "SnMe3(O2CH)", "what": "The cross section and rate for the ionisation of (formato)trimethyltin by electrons, with its polarisability, in the gas", "formula": "C4H10O2Sn", "ligands": {"Me": "methyl", "O2CH": "formato"}, "about": "Each species is calculated as one molecule in vacuum, in its lowest form found. Molecules are chosen to fill series, and some have never been made.", "series": ["The ions of MMe3(O2CH), in the gas", "The ions of SnMe3X, in the gas"], "method": {"structure": "The lowest form found of the neutral, a singlet, from starts that the learned potential OrbMol-v2 proposed. It was relaxed in ωB97X-D3(BJ), in PySCF.", "cross_section": "The binary-encounter-Bethe (BEB) model of Kim and Rudd (Phys. Rev. A 50, 3954), a formula with no fitted constant, on the binding and kinetic energies of Hartree–Fock orbitals from PySCF 2.15.1. Those are in def2-TZVP. The level with the largest share (77%) of the orbital that ωB97X-D3(BJ)'s ion lacks is moved to ωB97M-V's vertical ionisation energy, as is any that lies above that, and the others keep Hartree–Fock's energies, which are often too deep. The rates depend strongly on those levels, so they're rougher than the peak. It's the total over all the ions that a collision gives, but leaves out excitation followed by autoionisation. Orbitals of like energies are listed together. Atoms beyond Ne have that basis uncontracted, and SBKJC core potentials, after Huo and Kim (Chem. Phys. Lett. 319, 576). Ionisation from those cores is left out.", "on_G₀W₀'s_levels": "The same sum, on ωB97X-D3(BJ)'s orbitals in that basis, with their binding energies from PySCF's G₀W₀ (density-fitted, by analytic continuation), and with no level moved. Each estimates a band of the photoelectron spectrum, without spin–orbit coupling, though beyond about 20 eV a real band often breaks up into satellites. Levels that DFT puts deeper than 40 eV only keep DFT's energies, and are marked so. A level's make-up is Löwdin's, in the free atoms' orbitals.", "dipole_and_polarisability": "ωB97M-V without its VV10 term, in PySCF, with all electrons in x2c-TZVPPall and diffuse functions. The polarisability is the electronic part alone, from the dipole in small static fields."}, "checks_against_measurements": ["On 13 measured peak cross sections of main-group molecules (etchants, CO2 and halides of Si, Ga, Ge and Sn), BEB on Hartree–Fock's levels is off by a mean of 1.54 Å² (20.6%), and it misses the limits that were set beforehand (20% in values, 50% in their differences, and 85% of those with the right sign). Its mean signed error is -9.8%, and its largest is 3.71 Å². Its differences between related molecules are 38% off, and 10 of the 11 that are clearly not zero have the right sign. On those 13, BEB on G₀W₀'s levels is off by 22.7%, and misses the limits too. On 7 more (alcohols, oxides of nitrogen and C2H2), which are too few to judge, the two are off by 12.5% and 20.6%, or 16.1% and 19.5% with a rough value for SiMe4.", "The rates, and the cross sections away from the peak, aren't checked.", "On 240 measured photoelectron bands up to 20 eV, of 50 small closed-shell molecules with no metal (matched in order), G₀W₀ is off by a mean of 0.24 eV (1.6%) and at most 1.0 eV, which passes the limit of 3% that was set beforehand. On 58 measured first bands of closed shells, many with heavy atoms, G₀W₀ is off by a mean of 0.15 eV (1.3%) and at most 0.5 eV, which passes the limit of 3% that was set beforehand. Radicals' aren't checked.", "On 16 measured polarisabilities (of hydrides, halides, three metallocenes and OsO4), ωB97M-V is off by a mean of 0.31 Å³ (3.6%), which passes the limit of 6% that was set beforehand, as do its trends. It had no case like this one, so this counts as unchecked."], "vertical_ionisation_energy_eV": {"ωB97M-V": 10.05, "PBE0-D3(BJ)": 9.58, "r²SCAN-D4": 9.27, "B2GP-PLYP-D3(BJ)": 9.85, "CCSD(T)": 10.1}, "Hartree–Fock_orbitals_[binding_eV,kinetic_eV,electrons]": [[10.9, 27.3, 2, "moved to the ionisation energy"], [11.1, 27.5, 2], [12.2, 56.7, 2], [12.5, 58.6, 2], [13.1, 54.2, 2], [15.0, 26.4, 6], [15.3, 25.5, 6], [16.1, 30.4, 2], [16.5, 45.5, 2], [18.1, 57.0, 2], [18.9, 51.8, 2], [22.5, 48.5, 2], [25.1, 32.7, 4], [25.8, 29.9, 2], [36.0, 77.0, 2], [38.9, 68.3, 2], [306.3, 436.0, 8], [559.2, 794.4, 4]], "BEB_cross_section_Å²": {"12 eV": 0.389, "15 eV": 1.54, "20 eV": 5.13, "30 eV": 10.6, "50 eV": 15.4, "70 eV": 16.5, "100 eV": 16.3, "200 eV": 13.1, "500 eV": 7.75, "1000 eV": 4.72}, "its_peak": {"eV": 78, "Å²": 16.6}, "BEB_rate_coefficient_for_Maxwellian_electrons_m³_per_s": {"kT = 2 eV": {"value": 2.6e-16, "with_the_methods'_highest_and_lowest_ionisation_energies": [2.6e-16, 3.5e-16]}, "kT = 3 eV": {"value": 2.5e-15, "with_the_methods'_highest_and_lowest_ionisation_energies": [2.4e-15, 2.9e-15]}, "kT = 5 eV": {"value": 1.8e-14, "with_the_methods'_highest_and_lowest_ionisation_energies": [1.8e-14, 2e-14]}, "kT = 10 eV": {"value": 1e-13, "with_the_methods'_highest_and_lowest_ionisation_energies": [1e-13, 1.1e-13]}}, "on_G₀W₀'s_levels": {"G₀W₀_levels_[binding_eV,kinetic_eV,electrons,make-up]": [[10.4, 47.0, 2, "47% O 2p, 36% C 2p"], [10.5, 33.1, 2, "63% C 2p"], [10.8, 43.3, 2, "40% O 2p, 39% C 2p"], [11.4, 57.1, 2, "82% O 2p"], [11.7, 54.6, 2, "69% O 2p"], [14.2, 27.6, 8, "57% C 2p, 36% H 1s"], [14.5, 25.4, 4, "58% C 2p, 35% H 1s"], [14.9, 36.8, 2, "38% C 2p, 26% O 2p"], [15.0, 44.4, 2, "57% O 2p, 37% C 2p"], [16.1, 52.7, 2, "51% O 2p"], [16.8, 48.9, 2, "50% O 2p, 28% C 2p"], [20.1, 46.9, 2, "27% O 2p, 20% C 2p"], [22.2, 33.6, 4, "52% C 2s, 38% H 1s"], [22.7, 29.9, 2, "50% C 2s, 35% H 1s"], [30.3, 78.3, 2, "67% O 2s, 27% C 2p"], [33.0, 68.6, 2, "55% O 2s, 24% C 2s"], [280.2, 435.5, 8, "99% C 1s", "DFT's"], [522.8, 793.8, 4, "100% O 1s", "DFT's"]], "BEB_cross_section_Å²": {"12 eV": 0.495, "15 eV": 2.07, "20 eV": 6.26, "30 eV": 12.4, "50 eV": 17.4, "70 eV": 18.5, "100 eV": 18.1, "200 eV": 14.5, "500 eV": 8.55, "1000 eV": 5.19}, "its_peak": {"eV": 76, "Å²": 18.6}, "BEB_rate_coefficient_for_Maxwellian_electrons_m³_per_s": {"kT = 2 eV": 3.3e-16, "kT = 3 eV": 3e-15, "kT = 5 eV": 2.2e-14, "kT = 10 eV": 1.2e-13}, "agreement": "Its first level, at 10.39 eV, is 3% above ωB97M-V's vertical ionisation energy without its spin–orbit shift. Its peak is 12% above that on Hartree–Fock's levels, and its rate at kT = 3 eV is 24% above theirs."}, "in_ωB97M-V": {"dipole_moment_D": 2.26, "mean_polarisability_Å³": 14.1}, "atoms_in_ωB97X-D3(BJ)_Å": "Sn 0.000 0.000 0.000; C 0.322 -1.580 -1.370; H -0.297 -2.452 -1.111; H 0.081 -1.244 -2.387; H 1.380 -1.879 -1.337; C -1.637 1.292 -0.356; H -1.762 1.445 -1.436; H -1.443 2.264 0.120; H -2.562 0.873 0.069; C 0.119 -0.634 2.024; H 0.091 0.236 2.696; H 1.057 -1.181 2.196; H -0.725 -1.296 2.272; O 1.117 1.520 -2.136; C 1.870 1.697 -1.194; O 1.704 1.165 -0.012; H 2.772 2.339 -1.270", "run_times": ["ωB97X-D3(BJ) relaxations of a neutral species, with its vibrations, and its single points in four functionals and with spin–orbit coupling, and its ions at that structure, its Hartree–Fock orbitals and its dipole in small fields, in PySCF (17 atoms): 662 s on 8 vCPUs (AMD EPYC).", "ωB97X-D3(BJ) single points of a neutral and its cation, with the neutral's Hartree–Fock orbitals and G0W0 levels, in PySCF (17 atoms): 91 s on 8 vCPUs (Intel Xeon)."]}